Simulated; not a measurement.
{"film": "amorphous In–Ga oxide (In:Ga = 1:2)", "defect": "one H in an oxygen vacancy", "method": "Plane-wave PAW DFT in VASP 6.6.1, with the potentials In_d, Ga_d_GW, Zn, O and H, at 450 eV, in a periodic amorphous cell of about 72 metal atoms, made self-consistent at the one k-point (¼, ¼, ¼). Each run begins with a rough one in PBEsol, which in a charged cell gives a BRMIX warning, as it starts from neutral atoms. Every run is a single point at a structure that r²SCAN relaxed in our DFT code, in a cell that a learned potential had quenched. A defect's structure is a minimum from a search about one site. It needn't be the lowest there, nor its charge the stable one. The cell has one defect for about 100 O, and a uniform background cancels any charge. Its O are matched to the perfect film's by the least movement, which also names any vacant site, and a distance from the defect is from the nearest of that site and its H. r²SCAN and LAK are meta-GGAs, and HSE06 is a screened hybrid. A shift is a core electron's binding energy, as XPS sees it, less its element's mean in the perfect cell. An initial-state shift has no hole, and is that of the depth of r²SCAN's 1s level, for the metals too. A shift with the hole comes from the cost in total energy of taking an electron from one atom's O 1s, In 3d, Ga 2p or Zn 2p shell and out of the cell, while the valence electrons relax, without spin, and the atoms and the other core electrons are held. That cost less the 1s level's depth is set against its mean over eight O, or two atoms of that metal, drawn at random from the perfect cell, and the difference is added to the initial-state shift. A defect's cell is aligned with the perfect one on the levels of the half of the atoms that lie furthest from the defect. The atoms described are any hydroxyl's O, the nearest metal to any H on metal and, where electrons are trapped, the nearby metal or pair of metals whose spheres gain most s electrons in r²SCAN. Beside an H, those must also match the metals that hold the electrons in our DFT code. If that leaves no O or no metal, the most changed one is added, which is that within 4 Å whose 1s level the defect moves most, up or down. In, Ga and Zn count as bonded to O within 2.65, 2.35 and 2.5 Å, and to H within 2.45, 2.2 and 2.25, and H to O within 1.3.", "film's_making": "The film is modelled by 8 cubic, periodic and stoichiometric cells of 180 atoms, with no surface and no hydrogen of their own. A learned potential cooled each from a melt, at 10 K/ps from 1,900 to 700 K, at no pressure. r²SCAN relaxed the cells to zero pressure, though a cube keeps a shear stress of about 1 GPa, and aged them: it put a vacancy (neutral, and +2) or a proton at each O, or a hydride beside each metal atom, relaxed, undid that and relaxed again, and kept any form that was over 0.04 eV lower with no O–O or metal–metal bond. A wider search can still find lower ones. A sputtered or ALD film isn't made so, and its structure may differ.", "known_errors": "An initial-state shift can have the wrong sign beside a defect: in our first 450 or so defects, r²SCAN's hole added 0.4 to 1.0 eV at a hydroxyl, and took 0.3 to 1.0 eV from a metal with trapped electrons, 0.2 ± 0.1 from a hydride's metal and 0.1 ± 0.2 from an O beside a vacancy. Beside a charged defect that was alone, with no free carriers, the shifts would be roughly 0.2 eV higher for each positive charge and lower for each negative one, which can be 100% of them, and that isn't added. The few drawn atoms leave the zero of the shifts with a hole unsure by about 0.04 eV, or 8% of a shift of 0.5 eV. In five defects' cells, a cutoff of 600 eV or four k-points moved r²SCAN's shifts by at most 0.01 eV, or 2% of their mean size. Between gases, such shifts were within about 5% of those of PySCF with all electrons, though each metal had only two or three gases. No larger cell was tried, and no second code has repeated a film.", "lab_check": "Against hydroxyls' measured O 1s shifts in eight crystalline hydroxides and oxyhydroxides, r²SCAN's were 14% (0.16 eV) off on average, mostly too small, which passes our bar of 25%. LAK's and HSE06's were 12% off. In amorphous InGaZnO₄, ZnGa₂O₄ and ZnAl₂O₄, seven separations of O 1s from a metal's line, less the same in that metal's own oxide, were 92% (0.23 eV) off in r²SCAN, which misses that bar, though the sources themselves scatter by 0.1 to 0.3 eV. The shifts of metal–metal bonds in GaSe and InSe had the right sign and were 33% too small, but are too few for a test. No shift at a vacancy or a hydride was checked.", "series": "XPS shifts: single H atoms in oxygen vacancies in amorphous In–Ga oxide (In:Ga = 1:2)", "cell": {"name": "cell 7, site 131", "atoms_with_no_defect": "In24 Ga48 O108", "side_Å": 13.11, "film's_density_g/cm³": 5.82}, "charge": "+1", "hydrogen_is": "H on metal", "metals_about_the_vacant_site_in_the_perfect_film": "InGa2", "atoms_within_4_Å_of_the_defect_or_described_below,_by_their_numbers_in_this_cell,_xyz_in_Å": "the vacant site: -0.27 -0.02 -0.01; H 179: 0.00 0.00 0.00; Ga 43: 0.66 -0.86 -1.18; In 15: 0.07 1.20 1.52; O 170: -1.83 0.15 1.88; Ga 63: -2.54 -1.05 0.58; O 164: 1.79 -0.42 1.86; O 107: 1.05 0.43 -2.43; O 140: -0.64 -1.97 -1.88; O 133: -1.52 1.43 -2.09; O 166: -1.48 -2.50 0.64; O 127: 2.04 -2.01 -0.86; O 111: -1.74 2.47 0.87; O 146: -3.11 -0.64 -1.10; Ga 38: 0.16 2.05 -2.48; O 79: 1.51 2.61 1.49; In 3: -1.94 -0.52 -2.91; O 118: 0.70 3.23 -1.19; O 136: 3.37 1.01 -0.36; Ga 65: 3.43 -0.22 1.07; Ga 25: -3.27 1.45 1.59; Ga 60: -0.66 -3.14 2.12; O 100: 0.23 0.77 3.72; In 0: -2.71 2.83 -1.15", "atoms": [{"line": "O 1s of atom 170", "is": "the most changed O within 4 Å", "neighbours_(and_how_many_O_each_metal_has)": "Ga at 1.90 Å (4 O), Ga at 1.97 Å (5 O), In at 2.20 Å (5 O), In at 2.24 Å (6 O)", "from_the_defect_Å": 2.45, "in_the_perfect_film": "Ga at 1.91 Å (4 O), Ga at 1.95 Å (5 O), In at 2.15 Å (6 O), In at 2.27 Å (6 O)", "moved_from_there_Å": 0.17, "initial-state_shift_in_r²SCAN_eV": 0.88, "of_which_the_change_from_the_perfect_film_eV": 0.49, "shift_with_the_hole_eV": {"r²SCAN": 0.6, "LAK": 0.6, "HSE06": 0.64}}, {"line": "Ga 2p of atom 43", "is": "the nearest metal to an H on metal", "neighbours": "O at 1.83, 1.83 and 1.84 Å; H at 1.60 Å; nearest metal Ga at 3.10 Å", "from_the_defect_Å": 1.6, "in_the_perfect_film": "O at 1.81, 1.83, 1.83 and 1.86 Å; nearest metal Ga at 3.06 Å", "moved_from_there_Å": 0.09, "initial-state_shift_in_r²SCAN_eV": 0.32, "of_which_the_change_from_the_perfect_film_eV": 0.44, "shift_with_the_hole_eV": {"r²SCAN": 0.07, "LAK": 0.08, "HSE06": 0.1}}], "other_atoms_within_4_Å": {"columns": "the atom (and its neighbours), its distance from the defect in Å, its initial-state shift in r²SCAN, and the change in that from the perfect film, in eV", "rows": ["In 15 (5 O and 1 H, was 6 O) 1.94 0.70 0.52", "Ga 63 (4 O) 2.56 0.88 0.58", "O 164 (InGa2) 2.62 0.14 0.27", "O 107 (InGa2) 2.68 -0.05 0.02", "O 140 (In3Ga) 2.73 -0.09 0.07", "O 133 (In2Ga) 2.82 -0.29 0.00", "O 166 (InGa2) 2.84 0.92 0.37", "O 127 (InGa2) 2.99 0.50 -0.03", "O 111 (In2Ga2) 3.02 0.01 0.18", "O 146 (In2Ga) 3.10 0.22 0.15", "Ga 38 (4 O) 3.22 -0.24 -0.02", "O 79 (In3) 3.36 -0.52 0.01", "In 3 (6 O) 3.39 -0.12 -0.08", "O 118 (InGa2) 3.51 0.01 -0.03", "O 136 (InGa2) 3.54 0.57 0.01", "Ga 65 (4 O) 3.60 0.45 0.06", "Ga 25 (5 O) 3.71 0.71 0.52", "Ga 60 (4 O) 3.80 -0.01 0.12", "O 100 (In3Ga) 3.81 0.74 0.10", "In 0 (5 O) 3.91 -0.02 0.11"]}, "initial-state_shifts_in_r²SCAN_of_the_cell's_107_O": {"mean_change_from_the_perfect_film_of_the_13_within_4_Å_eV": 0.12, "greatest_eV": {"here": 1.11, "at_the_same_sites_in_the_perfect_film": 1.1}, "number_over_+0.8_eV": {"here": 5, "at_the_same_sites_in_the_perfect_film": 2}}, "rough_addition_to_the_shifts_beside_the_defect_if_it_were_alone,_with_no_background_or_free_carriers,_as_a_point_charge_in_the_film's_calculated_static_permittivity_eV": 0.2, "mean_seconds_for_one_hole_on_16_vCPUs,_with_the_last_two_starting_from_r²SCAN's_orbitals": {"the start in PBEsol": 392, "r²SCAN": 709, "LAK": 799, "HSE06": 3426}, "run_times": ["r²SCAN ground state, with core levels and field gradients, in VASP, 2 runs (180 atoms): 526 to 566 s each on 16 vCPUs (AMD EPYC, Intel Xeon).", "single points with a core hole in r²SCAN, then LAK, then HSE06, in VASP, 2 runs (180 atoms): 3,343 to 7,314 s each on 16 vCPUs (Intel Xeon).", "LAK ground state, with core levels and field gradients, in VASP (180 atoms): 919 s on 16 vCPUs (AMD EPYC).", "HSE06 ground state, with core levels and field gradients, in VASP (180 atoms): 2,411 s on 16 vCPUs (Intel Xeon)."]}